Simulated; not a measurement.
{"formula": "Sr2LaAgSe4", "space_group": "P2/m", "property": "vacancy", "of": {"defect": "Ag vacancy", "charge": 0}, "method": {"name": "r²SCAN+rVV10 supercell, relaxed in a fixed cell", "program": "dft", "known_error": "In 25 pure metals the vacancy's energy was 0.3 eV from the measured one on average and up to 1.1 eV off, and five vacancies other than O's in compounds with a gap were 0.2 to 1.1 eV too low; no alloy or metallic compound was checked, and of magnetic compounds only two oxides, whose O vacancies were 0.3 and 0.9 eV too high."}, "notes": ["It is in a supercell of 64 atoms that repeats every 12.2 Å.", "In the compound the chemical potential of Ag is at most its element's, and wherever it is lower, the vacancy costs less by as much.", "This functional tends to spread holes that may really be localised, with a distortion and a deep level, and no starting structure was made to localise a single one.", "Only the neutral defect was calculated, though in a crystal with a gap a charged one may cost less.", "The remaining notes are on the crystal's structure and ground state.", "r²SCAN+rVV10 puts Cu's and Ag's filled d levels too high, so such a compound's gap is typically 0.6 to 1.1 eV too narrow, and can close."], "caution": "Some of these results are doubtful; see the notes after them.", "structure": {"cell": {"a": 7.376, "b": 4.361, "c": 7.502, "beta": 109.86}, "sites": [["Ag", "1a", 0, 0, 0], ["Sr", "1f", 0, 0.5, 0.5], ["Sr", "1g", 0.5, 0, 0.5], ["La", "1e", 0.5, 0.5, 0], ["Se", "2m", 0.2544, 0, 0.7573], ["Se", "2n", 0.2452, 0.5, 0.2365]], "relaxed_in": "r²SCAN+rVV10", "starting_structure": "a calculated one from the Alexandria database"}, "values": {"formation_energy_with_its_atom_put_in_its_element_eV": 0.89, "the_same_with_no_atom_moved_eV": 1.06, "element_as": "fcc Ag (space group Fm-3m)", "change_of_net_moment_muB": null}, "ground_state": {"method": "r²SCAN+rVV10", "program": "dft", "energy_above_hull_meV_per_atom": 89, "magnetic_order": "none"}, "notes_on_the_results": {"notes": ["Relaxing moves the nearest atoms: 6 Se by 0.06 Å outwards on average.", "It has no moment in this cell, where both spins share an odd number of electrons equally, though a lone vacancy would have at least one unpaired. The crystal's gap in r²SCAN+rVV10 is 1.24 eV, and the vacancy leaves 1.0 holes in the valence band or near it. Electrons or holes crowd the band of so small a cell, and an estimate of that, 0.11 eV, has been taken off the energy. Even so, the vacancy's energy can lie 0.5 eV from a lone one's.", "A learned potential (PET-OMat) finds the crystal itself ready to distort, which may be its own error, so DFT started from the undistorted crystal. Other minima weren't looked for, and one may be lower."]}, "run_times": {"this_property": ["The learned potential PET-OMat, relaxations of a supercell with a vacancy (63 atoms, 1 defect position): 52 s on 16 vCPUs (Intel Xeon).", "r²SCAN+rVV10 relaxation in a fixed cell, 2 runs (9 k-points): 42 s (64 atoms, 5 steps) and 46 s (63 atoms, 8 steps) on 16 vCPUs (AMD EPYC).", "r²SCAN+rVV10 single point, 4 runs (63 atoms): from 23 s (9 k-points) to 60 s (9 k-points, spin-polarised) on 16 vCPUs, summing to 2.7 min.", "r²SCAN+rVV10 single point, 2 runs (8 atoms): 9 s (72 k-points) and 10 s (96 k-points) on 4 vCPUs (AMD EPYC).", "Together these used 82 vCPU-minutes.", "Its runs, timed or not, include those on the perfect crystal, but not any shared ones behind its element's energy."]}}